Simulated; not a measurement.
{"formula": "CaCuAs", "space_group": "P6_3/mmc", "property": "point defect", "of": {"defect": "interstitial Cu"}, "method": {"name": "r²SCAN supercell at one k-point, searched from several starting structures in PBEsol, corrected for its size, and set against HSE06's band edges", "program": "VASP 6.6.1, with our DFT code for the band edges and the permittivity, and pydefect 0.10.1 for the correction"}, "notes": ["Charges from +3 to −3 were calculated, in a supercell of 48 atoms whose images lie 10.7 Å apart. There, at one mean-value k-point, away from Γ, VASP relaxed 16 defect structures with PBEsol, and then, with r²SCAN, the best at each charge that the defect held. A relaxation stops, often at its first step in the second functional, once it is predicted to gain under 4 meV more in the first or 8 meV in the second, and that gain is counted. One that runs out of steps may have up to 50 meV left. The size correction (after Kumagai and Oba) uses a static permittivity of 20 to 22 by axis.", "Where Cu has a partly filled d or f shell, its levels are less sure, since r²SCAN misplaces such a shell."], "caution": "Some of these results are doubtful; see the notes after them.", "values": {"host_band_gap_eV": 0.52, "stable_charges": [1, -1], "transition_levels": [{"charges": "+1/-1", "above_valence_band_eV": 0.14, "below_conduction_band_eV": 0.38}], "formation_energy_with_fermi_level_at_valence_band_top_eV": {"+1": 2.25, "-1": 2.53, "-2": 3.26, "-3": 4.28}, "formation_energy_with_fermi_level_in_mid_gap_eV": 2.27, "growth_for_these_energies": {"favours_the_defect": "most", "chemical_potentials_from_elements_at_0_K_eV": {"Cu": 0.0}, "in_equilibrium_with": ["elemental Cu"]}, "opposite_growth": {"chemical_potentials_from_elements_at_0_K_eV": {"Cu": -0.26}, "in_equilibrium_with": ["solid CaAs from the Materials Project"], "adds_to_formation_energy_eV": 0.26}}, "structure": {"cell": {"a": 4.158, "c": 7.945}, "sites": [["Ca", "2a", 0, 0, 0], ["Cu", "2c", "1/3", "2/3", 0.25], ["As", "2d", "1/3", "2/3", 0.75]], "relaxed_in": "r²SCAN", "starting_structure": "a calculated one from the Materials Project"}, "ground_state": {"method": "r²SCAN", "program": "our DFT code", "energy_above_hull_meV_per_atom": 0, "magnetic_order": "none"}, "notes_on_the_results": {"notes": ["Aligned by the mean electrostatic potential, HSE06's valence-band top lies 0.27 eV below r²SCAN's, and its conduction-band bottom 0.12 eV above r²SCAN's, whose gap is 0.13 eV with the supercell's settings. Unless it is said below, a deep level stays put while those edges move, so its depth changes by that edge's shift.", "The level (+1/−1) takes more than one electron at once (negative U), and there the charge 0 lies 0.13 eV higher by a hydrogen-like estimate.", "At a charge of +1, it has 1 Cu at 2.33 Å, 4 As at 2.53 to 2.63 Å and 3 Ca at 2.73 to 2.76 Å, and one Cu atom has moved 1.2 Å away from it. At a charge of −1, it has 1 As at 2.24 Å, 4 Cu at 2.36 to 2.67 Å and 2 Ca at 2.70 Å, and one As atom has moved 1.0 Å away from it.", "At a charge of −2 and −3, where it isn't stable, the last carriers may be the band's own, which only so small a cell holds near the defect. Only its likeliest places were calculated, so a lower one may have been missed. Only the nearest neighbours are listed, so longer bonds may be left out.", "The remaining notes are on the crystal's structure and ground state.", "In r²SCAN, a gap as narrow as this crystal's is often half the real one, or less."], "on_the_method": {"known_error": "This sort of defect wasn't checked systematically, but donors' levels deeper than 0.1 eV were 0.4 eV from measured ones on average, and anion vacancies' 0.6 eV; formation energies were 0.5 eV off for Schottky and Frenkel pairs, nearly all in halides, and a like calculation of neutral oxygen vacancies was 0.8 eV off."}}, "run_times": {"this_property": ["Our DFT code, r²SCAN single point (6 atoms, 108 k-points): 4 s on 4 vCPUs (AMD EPYC).", "Our DFT code, HSE06 single point with band energies (6 atoms, 196 k-points, bands at 2 k-points): 40 s on 16 vCPUs (AMD EPYC).", "Our DFT code, r²SCAN single point with band energies (6 atoms, 196 k-points, bands at 4 k-points): 6 s on 4 vCPUs (AMD EPYC).", "Our DFT code, r²SCAN DFPT Γ-point phonons, permittivity and Born charges with their ground state (6 atoms, 256 k-points, further k-points of its own for the field's response): 41 s on 16 vCPUs (AMD EPYC).", "pydefect, finite-size charge corrections, 17 runs: 2 to 3 s each on 4 vCPUs, summing to 42 s.", "Its runs, timed or not, include those on the perfect crystal, and any on an element, but not those behind its hull of competing phases."]}}